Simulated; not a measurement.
{"material": "amorphous Si₀.₈Ga₀.₂O₁.₃₈N₀.₃₅ on 4H-SiC", "family": "amorphous insulators on GaN and silicon carbide", "design": {"channel": "4H-SiC", "host": "Si", "guest": "Ga", "share": 0.2, "nitrogen": 0.2}, "what": "one cell of amorphous Si₀.₈Ga₀.₂O₁.₃₈N₀.₃₅", "formula": "Ga9N15O61Si35", "method": "Quenched from the melt with the learned potential PET-MAD, which also gave the vibrations, and relaxed with its cell in r²SCAN (our DFT code). The gap with vibrations is from one snapshot, so its difference from the gap at rest is noisy. A gap is at Γ. It passes over one filled level for every 20 anions, and up to as many empty ones that are spread over fewer than ten atoms. The optical permittivity is from r²SCAN in VASP.", "check_against_measurements": {"summary": "Barriers for holes were compared with 18 photoemission values from three groups, mostly of simple oxides on GaN. A change of insulator within one group's values was 0.63 eV off, against 1.03 eV for predicting no change, but among the metal oxides alone it was hardly better than predicting no change. Barriers for electrons failed the same check (1.6 eV off, no better than no change), and oxynitrides, the interface's own dipole and the other properties are unchecked.", "properties": {"barrier for holes": {"bar": "missed, with an error in a change of 0.63 eV, where 0.5 was allowed and predicting no change gives 1.03", "least_change_taken_as_resolved": "0.65 eV"}}, "failed": {"barrier for electrons": "an error in a change of 1.63 eV, against a bar of 0.50 and 1.60 for predicting no change"}}, "known_limit": "Against 12 measured cases on GaN and SiC, ten of this method's conduction edges were within about 0.8 eV, as often high as low. MgO's was about 3 eV too low, and that of an oxide of Al and Ti 1.5 eV too high. So a change in the barrier for electrons between insulators was no better than predicting none.", "caveats": ["By our own rule, a cell is partly crystallised if its cations' strongest Bragg peak is over half a perfect crystal's. Glassy ones have 0.15 to 0.4 of it, and some lie between.", "The hybrid's gaps of these glasses can miss those of real films by about 2 eV either way. Silica's is 9.9 eV against a measured 8.9 (Afanas'ev and Stesmans, 2000), and MgO's barriers on GaN are 2.3 eV for holes and 0.1 for electrons, against a measured 1.2 and 2.8 (Supardan and colleagues, 2019)."], "quench_ps": 13.8, "partly_crystallised": false, "density_g_cm3": 2.628, "optical_permittivity_zz": 2.519, "gap_ev": {"r2scan": 3.805, "hse06": 4.823, "dielectric_dependent_pbe0": 6.926, "dielectric_dependent_pbe0_with_vibrations": 6.537}, "cations": {"Ga": {"anions_around": 3.556, "median_bond_angstrom": 1.853}, "Si": {"anions_around": 4.0, "median_bond_angstrom": 1.632}}, "largest_force_left_ev_angstrom": 0.033, "structure_from_learned_potential": {"lattice_angstrom": [[12.102, 0.0, 0.0], [0.0, 12.102, 0.0], [0.0, 0.0, 12.102]], "sites_fractional": [["N", 0.6646, 0.4613, 0.7341], ["O", 0.5149, 0.4456, 0.362], ["N", 0.8651, 0.2569, 0.7821], ["O", 0.4686, 0.4526, 0.8393], ["O", 0.6211, 0.6304, 0.4157], ["O", 0.6465, 0.4984, 0.9531], ["O", 0.3885, 0.1077, 0.3563], ["Si", 0.9336, 0.6251, 0.4706], ["O", 0.849, 0.5217, 0.8442], ["O", 0.1472, 0.3165, 0.908], ["O", 0.7124, 0.849, 0.206], ["N", 0.5497, 0.9605, 0.0394], ["O", 0.7204, 0.4646, 0.3121], ["N", 0.5859, 0.1296, 0.5073], ["Si", 0.6012, 0.0033, 0.9143], ["N", 0.4048, 0.8384, 0.7035], ["Si", 0.4454, 0.8458, 0.3534], ["Si", 0.5292, 0.4097, 0.7268], ["O", 0.3192, 0.8851, 0.3295], ["Si", 0.8519, 0.4614, 0.3107], ["O", 0.4442, 0.4346, 0.6257], ["Si", 0.1495, 0.1887, 0.1456], ["Si", 0.3388, 0.4938, 0.1152], ["Si", 0.0245, 0.8117, 0.3303], ["Si", 0.0099, 0.0076, 0.8571], ["O", 0.8252, 0.6234, 0.5473], ["Si", 0.5315, 0.4264, 0.9556], ["O", 0.7371, 0.2817, 0.5807], ["O", 0.7809, 0.064, 0.6099], ["Ga", 0.111, 0.7258, 0.5646], ["Si", 0.112, 0.4893, 0.6198], ["Si", 0.4699, 0.7708, 0.6088], ["O", 0.3827, 0.0896, 0.6601], ["O", 0.1303, 0.3757, 0.5509], ["Si", 0.931, 0.2921, 0.1573], ["O", 0.0493, 0.8831, 0.8743], ["Ga", 0.9416, 0.0757, 0.0754], ["O", 0.1373, 0.7445, 0.2969], ["O", 0.9342, 0.8294, 0.2342], ["N", 0.9016, 0.0379, 0.9357], ["Si", 0.7974, 0.1013, 0.2893], ["O", 0.8883, 0.4153, 0.1901], ["Ga", 0.5349, 0.0885, 0.3698], ["N", 0.9021, 0.2043, 0.2705], ["O", 0.3962, 0.8111, 0.9324], ["Ga", 0.6108, 0.9594, 0.1787], ["O", 0.2187, 0.2032, 0.258], ["O", 0.1142, 0.2021, 0.6785], ["N", 0.0684, 0.3065, 0.1189], ["Si", 0.292, 0.1965, 0.3695], ["Si", 0.0884, 0.7734, 0.807], ["O", 0.0694, 0.0815, 0.1482], ["Ga", 0.496, 0.1718, 0.6194], ["Ga", 0.9624, 0.1955, 0.6792], ["N", 0.0495, 0.5863, 0.5392], ["O", 0.4863, 0.085, 0.8568], ["O", 0.5508, 0.7345, 0.0592], ["O", 0.3563, 0.3093, 0.3989], ["Si", 0.3588, 0.0749, 0.7895], ["O", 0.4251, 0.6436, 0.5959], ["O", 0.0226, 0.664, 0.8498], ["Si", 0.3309, 0.8383, 0.8146], ["Si", 0.6083, 0.5342, 0.3262], ["O", 0.4461, 0.4382, 0.0555], ["O", 0.1054, 0.0989, 0.8759], ["N", 0.548, 0.2653, 0.7326], ["O", 0.9565, 0.0277, 0.7247], ["Si", 0.1157, 0.3946, 0.0131], ["Ga", 0.825, 0.1696, 0.904], ["O", 0.4682, 0.7502, 0.2652], ["O", 0.7844, 0.1718, 0.418], ["O", 0.8224, 0.9803, 0.3545], ["O", 0.3717, 0.6237, 0.1197], ["O", 0.2933, 0.9703, 0.8337], ["Si", 0.7177, 0.1599, 0.5367], ["O", 0.0416, 0.4774, 0.7365], ["O", 0.4688, 0.8216, 0.4803], ["Ga", 0.7595, 0.3416, 0.7148], ["O", 0.22, 0.7609, 0.8245], ["Si", 0.3825, 0.4328, 0.3615], ["O", 0.2276, 0.7828, 0.4959], ["O", 0.2328, 0.1741, 0.0408], ["Si", 0.5199, 0.8322, 0.9743], ["O", 0.8302, 0.0221, 0.167], ["O", 0.8929, 0.3783, 0.4082], ["O", 0.6958, 0.6748, 0.8291], ["Si", 0.1174, 0.2409, 0.5505], ["O", 0.9091, 0.5766, 0.3464], ["Si", 0.9848, 0.5355, 0.8459], ["O", 0.0964, 0.9183, 0.3758], ["N", 0.6773, 0.1184, 0.888], ["Si", 0.1946, 0.1922, 0.9122], ["O", 0.561, 0.294, 0.9535], ["Si", 0.3577, 0.5329, 0.5827], ["O", 0.3294, 0.451, 0.241], ["O", 0.5745, 0.5789, 0.2046], ["N", 0.7928, 0.8619, 0.7361], ["N", 0.9829, 0.2059, 0.5163], ["O", 0.8681, 0.2249, 0.0564], ["O", 0.3037, 0.1862, 0.8369], ["O", 0.0243, 0.4779, 0.9617], ["Si", 0.8249, 0.904, 0.2424], ["Si", 0.6748, 0.7929, 0.7629], ["Si", 0.2071, 0.8356, 0.3761], ["Si", 0.837, 0.9735, 0.6885], ["O", 0.528, 0.9453, 0.3111], ["Ga", 0.6855, 0.6708, 0.5415], ["O", 0.659, 0.0984, 0.2595], ["N", 0.6108, 0.7567, 0.6397], ["Si", 0.715, 0.544, 0.8422], ["O", 0.208, 0.1801, 0.4731], ["O", 0.3298, 0.5136, 0.4531], ["O", 0.9673, 0.7567, 0.4409], ["Si", 0.4902, 0.6721, 0.1606], ["Si", 0.9064, 0.2462, 0.4091], ["O", 0.2246, 0.4642, 0.0531], ["N", 0.6042, 0.8716, 0.8623], ["Si", 0.5683, 0.2025, 0.8573], ["O", 0.2384, 0.5349, 0.6472], ["O", 0.0596, 0.7991, 0.6798]]}, "structure_after_r2scan": {"lattice_angstrom": [[12.056, -0.165, -0.177], [-0.165, 12.239, 0.075], [-0.177, 0.075, 11.979]], "sites_fractional": [["N", 0.6655, 0.4617, 0.7323], ["O", 0.5181, 0.4578, 0.3738], ["N", 0.8696, 0.2635, 0.7834], ["O", 0.4715, 0.4481, 0.8378], ["O", 0.6379, 0.6387, 0.4079], ["O", 0.6523, 0.4975, 0.953], ["O", 0.3764, 0.0973, 0.3754], ["Si", 0.9305, 0.6271, 0.4738], ["O", 0.8509, 0.5216, 0.8431], ["O", 0.1441, 0.3085, 0.9087], ["O", 0.7009, 0.8545, 0.2159], ["N", 0.5547, 0.9597, 0.033], ["O", 0.7194, 0.4614, 0.3102], ["N", 0.5808, 0.1301, 0.5084], ["Si", 0.6057, 0.0039, 0.9081], ["N", 0.397, 0.826, 0.6948], ["Si", 0.4415, 0.8418, 0.3436], ["Si", 0.5293, 0.4082, 0.7244], ["O", 0.3137, 0.8709, 0.314], ["Si", 0.8517, 0.4603, 0.3115], ["O", 0.4406, 0.4347, 0.6241], ["Si", 0.1473, 0.1903, 0.1522], ["Si", 0.3481, 0.4865, 0.1107], ["Si", 0.0166, 0.8119, 0.331], ["Si", 0.0086, 0.0059, 0.8606], ["O", 0.8256, 0.6215, 0.5537], ["Si", 0.5377, 0.4218, 0.9549], ["O", 0.735, 0.2854, 0.5812], ["O", 0.7755, 0.07, 0.6153], ["Ga", 0.1156, 0.7274, 0.5686], ["Si", 0.1121, 0.4939, 0.6211], ["Si", 0.4676, 0.767, 0.6017], ["O", 0.3724, 0.0955, 0.6583], ["O", 0.1257, 0.3811, 0.5551], ["Si", 0.9305, 0.2931, 0.1592], ["O", 0.0429, 0.8814, 0.8753], ["Ga", 0.9367, 0.0763, 0.0803], ["O", 0.1224, 0.7409, 0.294], ["O", 0.9236, 0.8367, 0.2358], ["N", 0.9022, 0.0405, 0.9368], ["Si", 0.7922, 0.1049, 0.2924], ["O", 0.8898, 0.4144, 0.1919], ["Ga", 0.5253, 0.0844, 0.3721], ["N", 0.8984, 0.2071, 0.2739], ["O", 0.4023, 0.808, 0.927], ["Ga", 0.6061, 0.9659, 0.1778], ["O", 0.2178, 0.2065, 0.2666], ["O", 0.117, 0.209, 0.6877], ["N", 0.0685, 0.3063, 0.1213], ["Si", 0.2929, 0.1962, 0.3792], ["Si", 0.0856, 0.7759, 0.8088], ["O", 0.0648, 0.0843, 0.1578], ["Ga", 0.4875, 0.1754, 0.6136], ["Ga", 0.964, 0.1996, 0.6847], ["N", 0.05, 0.5903, 0.54], ["O", 0.4891, 0.0836, 0.8502], ["O", 0.5589, 0.7338, 0.0546], ["O", 0.376, 0.3014, 0.3973], ["Si", 0.3568, 0.0752, 0.7892], ["O", 0.4288, 0.6397, 0.5772], ["O", 0.0212, 0.665, 0.8511], ["Si", 0.3317, 0.8347, 0.81], ["Si", 0.6146, 0.538, 0.3266], ["O", 0.4544, 0.4304, 0.0555], ["O", 0.1112, 0.0908, 0.8807], ["N", 0.5442, 0.2664, 0.7288], ["O", 0.956, 0.0321, 0.7264], ["Si", 0.1179, 0.3893, 0.0117], ["Ga", 0.8294, 0.1729, 0.9033], ["O", 0.4712, 0.7493, 0.2571], ["O", 0.7811, 0.174, 0.4213], ["O", 0.8197, 0.9858, 0.36], ["O", 0.379, 0.6162, 0.1098], ["O", 0.2974, 0.9649, 0.8275], ["Si", 0.7131, 0.1645, 0.5391], ["O", 0.0436, 0.4813, 0.738], ["O", 0.4685, 0.8221, 0.4727], ["Ga", 0.7635, 0.3479, 0.7147], ["O", 0.217, 0.7628, 0.8298], ["Si", 0.3878, 0.4283, 0.363], ["O", 0.23, 0.7763, 0.491], ["O", 0.2318, 0.1755, 0.0501], ["Si", 0.5271, 0.832, 0.97], ["O", 0.8217, 0.0258, 0.1691], ["O", 0.893, 0.3786, 0.4116], ["O", 0.6989, 0.6748, 0.8274], ["Si", 0.1177, 0.2477, 0.5581], ["O", 0.9056, 0.5767, 0.3488], ["Si", 0.987, 0.5363, 0.8463], ["O", 0.0981, 0.9139, 0.3746], ["N", 0.6808, 0.1204, 0.8828], ["Si", 0.1965, 0.1886, 0.9178], ["O", 0.5683, 0.2915, 0.9511], ["Si", 0.3559, 0.5305, 0.5776], ["O", 0.3385, 0.4446, 0.2381], ["O", 0.5782, 0.5792, 0.2025], ["N", 0.7967, 0.8608, 0.7305], ["N", 0.983, 0.2074, 0.5218], ["O", 0.8663, 0.2248, 0.0573], ["O", 0.3074, 0.1809, 0.8473], ["O", 0.0288, 0.4746, 0.9608], ["Si", 0.8166, 0.9098, 0.2483], ["Si", 0.6777, 0.7932, 0.7609], ["Si", 0.2032, 0.8279, 0.37], ["Si", 0.835, 0.9769, 0.6881], ["O", 0.5151, 0.9493, 0.3022], ["Ga", 0.6879, 0.6738, 0.5442], ["O", 0.6534, 0.1006, 0.2607], ["N", 0.6093, 0.7566, 0.6374], ["Si", 0.7172, 0.5453, 0.8406], ["O", 0.2112, 0.1949, 0.4839], ["O", 0.3207, 0.4993, 0.4498], ["O", 0.96, 0.7583, 0.4424], ["Si", 0.4961, 0.671, 0.1549], ["Si", 0.9047, 0.2482, 0.4132], ["O", 0.2324, 0.4553, 0.0472], ["N", 0.6103, 0.8728, 0.8578], ["Si", 0.5712, 0.2024, 0.8531], ["O", 0.2412, 0.5394, 0.6465], ["O", 0.0609, 0.8022, 0.6785]]}, "run_times": ["r²SCAN and HSE06 on the channel's crystal in our DFT code (8 atoms): 8 s on 16 vCPUs (Intel Xeon).", "melt, quench and vibrations of the glass with PET-MAD, 6 runs (120 atoms): 1,147 to 1,505 s each on 4 vCPUs (Intel Xeon).", "r²SCAN relaxation of the glass in our DFT code, 6 runs (120 atoms): 167 to 395 s each on 16 vCPUs (AMD EPYC).", "levels of the glass in our DFT code, once with HSE06 and twice with dielectric-dependent PBE0, 6 runs (120 atoms): 233 to 493 s each on 16 vCPUs (AMD EPYC, Intel Xeon).", "melt and quench of the insulator on the channel with PET-MAD, 10 runs (288 atoms): 742 to 2,166 s each on 16 vCPUs (AMD EPYC, Intel Xeon).", "r²SCAN relaxation of the stack in our DFT code, 10 runs (384 atoms): 125 to 421 s each on 16 vCPUs (AMD EPYC, Intel Xeon)."]}